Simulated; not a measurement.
{"formula": "Sc2WO6", "space_group": "P4_2/mnm", "property": "infrared spectrum", "method": {"name": "r²SCAN, from the harmonic vibrations at Γ and the Born charges", "program": "dft", "known_error": "In our tests of r²SCAN on 200 measured infrared and Raman lines of 41 crystals, half of the frequencies were within 1.6% and nine in ten within 7%, soft ones worst, but no intensity was compared with a measurement."}, "notes": ["By symmetry, the optical modes are 4A1g + 2B1g + 4B2g + 6Eg, seen in Raman spectra alone; 4A2u + 8Eu, seen in infrared spectra alone; and A1u + 2A2g + 5B1u + B2u, seen in neither.", "The lines are at their harmonic, transverse frequencies. Stability away from Γ wasn't calculated. Only some are described one by one, mostly the strongest. Intensities are areas, averaged over directions and for a mole of the formula as it's written. A relative one has the largest as 100, and is null where symmetry forbids the line. Brackets give the direction of the field that is absorbed. Only the main shares of the kinetic energy are given. A line with no motion named may still stretch bonds.", "The values leave out spin–orbit coupling.", "The remaining notes are on the crystal's structure and ground state.", "The gap in r²SCAN is typically 20 to 30% too narrow, by our tests.", "With spin–orbit coupling a gap in r²SCAN is usually too narrow, so it needn't be nearer the real one than the gap without."], "values": {"infrared_active_lines": 12, "strongest_line_cm-1": 283, "its_intensity_km_per_mol": 4642, "total_intensity_km_per_mol": 14781, "highest_polar_longitudinal_frequency_cm-1": 798, "lines": [{"frequency_cm-1": 69, "symmetry": "Eu (⊥ c)", "relative_intensity": 0, "raman_active": false, "kinetic_energy": "W 74%, Sc 24%"}, {"frequency_cm-1": 191, "symmetry": "Eu (⊥ c)", "relative_intensity": 42, "raman_active": false, "kinetic_energy": "O 67%, Sc 31%"}, {"frequency_cm-1": 259, "symmetry": "Eu (⊥ c)", "relative_intensity": 35, "raman_active": false, "kinetic_energy": "W 45%, O 44%"}, {"frequency_cm-1": 270, "symmetry": "Eu (⊥ c)", "relative_intensity": 27, "raman_active": false, "kinetic_energy": "O 50%, Sc 46%"}, {"frequency_cm-1": 283, "symmetry": "A2u (∥ c)", "relative_intensity": 100, "raman_active": false, "kinetic_energy": "O 63%, Sc 35%"}, {"frequency_cm-1": 340, "symmetry": "Eu (⊥ c)", "relative_intensity": 5, "raman_active": false, "kinetic_energy": "Sc 51%, O 31%, W 18%"}, {"frequency_cm-1": 413, "symmetry": "Eu (⊥ c)", "relative_intensity": 20, "raman_active": false, "kinetic_energy": "O 92%"}, {"frequency_cm-1": 521, "symmetry": "Eu (⊥ c)", "relative_intensity": 74, "raman_active": false, "kinetic_energy": "O 92%", "motion": "stretches W–O"}, {"frequency_cm-1": 679, "symmetry": "A2u (∥ c)", "relative_intensity": 7, "raman_active": false, "kinetic_energy": "O 99%"}, {"frequency_cm-1": 863, "symmetry": "B2g", "relative_intensity": null, "raman_active": true, "kinetic_energy": "O 98%", "motion": "stretches W–O"}], "all_absorbing_lines_cm-1": [69, 191, 259, 270, 283, 323, 340, 413, 484, 503, 521, 679], "their_relative_intensities": [1, 42, 35, 27, 100, 3, 5, 20, 2, 3, 74, 7]}, "structure": {"cell": {"a": 4.754, "c": 9.333}, "sites": [["Sc", "4e", 0, 0, 0.3336], ["W", "2a", 0, 0, 0], ["O", "4f", 0.2875, 0.2875, 0], ["O", "8j", 0.3101, 0.3101, 0.347]], "relaxed_in": "r²SCAN", "starting_structure": "a calculated one from the Alexandria database"}, "ground_state": {"method": "r²SCAN", "program": "dft", "energy_above_hull_meV_per_atom": 9, "magnetic_order": "none"}, "notes_on_the_results": {"notes": ["The Born charges, as means over directions and each element's atoms, are 4.50 for Sc, 8.02 for W and −2.83 for O.", "The remaining notes are on the crystal's structure and ground state.", "The crystal lies 9 meV per atom above another structure of this formula, one built by analogy with a form of Sc₂TeO₆, in space group P321."]}, "run_times": {"this_property": ["r²SCAN DFPT Γ-point phonons, permittivity and Born charges with their ground state (18 atoms, 64 k-points, 64-point k-mesh for the field's response in a reduced basis): 5.1 min on 16 vCPUs (AMD EPYC)."]}}